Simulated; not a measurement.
{"formula": "NaAgGa2S4", "space_group": "I-4", "property": "electric field gradients and quadrupole couplings", "method": {"name": "r²SCAN", "program": "dft", "known_error": "In our tests on 74 crystals, 83 quadrupole couplings of various elements lay typically 10% from the measured ones, and within 25% four times in five, though small ones can be far off."}, "notes": ["The gradients are for atoms at rest. Vzz is the tensor's principal value of largest size. A coupling is the size of eQVzz/h, for the isotope's tabulated quadrupole moment Q (Stone, IAEA, INDC(NDS)-0833, 2021). A site's number counts its element's sites in the structure's order.", "The remaining notes are on the crystal's structure and ground state.", "r²SCAN puts Cu's and Ag's filled d levels too high, so such a compound's gap is typically 0.6 to 1.1 eV too narrow, and can close."], "structure": {"cell": {"a": 5.988, "c": 9.918}, "sites": [["Na", "2a", 0, 0, 0], ["Ag", "2c", 0, 0.5, 0.25], ["Ga", "2b", 0, 0, 0.5], ["Ga", "2d", 0, 0.5, 0.75], ["S", "8g", 0.1998, 0.2426, 0.629]], "relaxed_in": "r²SCAN", "starting_structure": "a calculated one from the Open Quantum Materials Database"}, "values": {"sites": {"Na": {"Vzz_1e21_V_per_m2": 0.97, "asymmetry": 0.0, "isotope": "23Na", "quadrupole_coupling_size_MHz": 2.45, "highest_NQR_line_MHz": 1.22}, "Ag": {"Vzz_1e21_V_per_m2": 8.0, "asymmetry": 0.0}, "Ga1": {"Vzz_1e21_V_per_m2": 0.038, "asymmetry": 0.0, "Vzz_axis": "along c", "isotope": "69Ga", "quadrupole_coupling_size_MHz": 0.155, "highest_NQR_line_MHz": 0.078}, "Ga2": {"Vzz_1e21_V_per_m2": 2.02, "asymmetry": 0.0, "Vzz_axis": "along c", "isotope": "69Ga", "quadrupole_coupling_size_MHz": 8.33, "highest_NQR_line_MHz": 4.17}, "S": {"Vzz_1e21_V_per_m2": -10.6, "asymmetry": 0.73, "isotope": "33S", "quadrupole_coupling_size_MHz": 17.9, "highest_NQR_line_MHz": 9.69}}}, "ground_state": {"method": "r²SCAN", "program": "dft", "energy_above_hull_meV_per_atom": 11, "magnetic_order": "none"}, "notes_on_the_results": {"notes": ["By Löwdin's projections, Ga1's p orbital along the axis of Vzz holds 0.56 electrons, and the two across it 0.56 each on average; Ga2's p orbital along the axis of Vzz holds 0.55 electrons, and the two across it 0.57 each on average. These counts move charge from anions to cations, so they compare only between sites with like neighbours, and to about 0.03 electron. In our tests an imbalance of under 0.2 electron followed the gradient poorly."]}, "run_times": {"this_property": ["r²SCAN single point with electric field gradients (8 atoms, 245 k-points): 34 s on 4 vCPUs (Intel Xeon).", "r²SCAN single point (8 atoms, 245 k-points): 36 s on 4 vCPUs (Intel Xeon).", "Together these used 4.7 vCPU-minutes."]}}